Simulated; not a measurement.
{"formula": "ThReCl", "space_group": "P-3m1", "property": "band gap", "method": {"name": "HSE06, without phonons or spin–orbit coupling", "program": "dft", "known_error": "In our tests HSE06 closed several narrow gaps, of up to 0.3 eV, and an optical one of 0.75 eV. A zero can also be false where the real crystal has a lower symmetry."}, "notes": ["The calculation keeps the crystal's symmetry, so it could miss a gap that needs orbitals or charges to order, or atoms to pair."], "structure": {"cell": {"a": 4.166, "c": 10.527}, "sites": [["Th", "2c", 0, 0, 0.1992], ["Re", "2d", "1/3", "2/3", 0.029], ["Cl", "2d", "1/3", "2/3", 0.6312]], "relaxed_in": "r²SCAN+rVV10", "starting_structure": "a guess, made by putting other elements into another crystal's structure, and relaxing or resizing it with learned potentials"}, "values": {"band_gap_eV": 0.0, "band_gap_with_spin_orbit_eV": null}, "ground_state": {"method": "r²SCAN+rVV10", "program": "dft", "energy_above_hull_meV_per_atom": 0, "band_gap_eV": 0.0, "band_gap_with_spin_orbit_eV": 0.0, "magnetic_order": "none"}, "notes_on_the_results": {"notes": ["HSE06 with spin–orbit coupling wasn't run, since so plain a metal would have no gap with it either.", "The remaining notes are on the crystal's structure and ground state.", "The crystal's relaxation began in space group C2/m with 6 atoms in the primitive cell, and ended within 0.03 Å of the higher symmetry of space group P-3m1."]}, "run_times": {"this_property": ["HSE06 single point with band energies (6 atoms, 128 k-points, bands at 4 k-points): 53 s on 16 vCPUs (Intel Xeon).", "HSE06 single point (6 atoms, 128 k-points): 29 s on 16 vCPUs (Intel Xeon).", "Together these used 22 vCPU-minutes."]}}